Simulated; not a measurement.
{"formula": "CsNa2Au3Sb2", "space_group": "R-3m", "property": "spin–orbit splittings at the band edges", "method": {"name": "r²SCAN with spin–orbit coupling", "program": "dft", "known_error": "In our tests on 11 semiconductors with no atom heavier than tellurium, r²SCAN's split-off energies were typically 5% under the measured ones (in Carrier and Wei, arXiv:cond-mat/0403409), while its gaps are usually too narrow, and its spin splittings have had only one test against measurement (Sakano et al., arXiv:1205.3005)."}, "notes": ["The bands, and so the gap, were made self-consistent with spin–orbit coupling, with no atom moved.", "The crystal has an inversion, which with time reversal keeps every level twofold, so no band's spins are split.", "Coordinates of k are in the reciprocal axes of the conventional cell.", "The remaining notes are on the crystal's structure and ground state.", "The ground state's two gaps alone don't show whether spin–orbit coupling has inverted the bands.", "Without spin–orbit coupling, a narrow gap in r²SCAN+rVV10 of a compound of Sb, Te, Hg or Tl can be too wide as well as too narrow.", "With spin–orbit coupling a gap in r²SCAN+rVV10 is usually too narrow, unless the bands are inverted, so it needn't be nearer the real one than the gap without."], "caution": "Some of these results are doubtful; see the notes after them.", "structure": {"cell": {"a": 5.943, "c": 21.795}, "sites": [["Cs", "3a", 0, 0, 0], ["Na", "6c", 0, 0, 0.4246], ["Au", "9d", 0.5, 0, 0.5], ["Sb", "6c", 0, 0, 0.2616]], "relaxed_in": "r²SCAN+rVV10", "starting_structure": "a calculated one, made by putting other elements into a structure from the Materials Project or the Crystallography Open Database and relaxing it with the learned potential PET-OMat"}, "values": {"r²SCAN_gap_without_the_coupling_eV": 0.41, "r²SCAN_gap_with_the_coupling_eV": 0.09, "valence_top_at": "zone-boundary point k = (0, 0, 1.5)", "conduction_bottom_at": "zone-boundary point k = (0, 0, 1.5)", "valence_spin_splitting_meV": 0, "valence_spin_splitting_coefficient_α_eV_Å": 0, "conduction_spin_splitting_meV": 0, "conduction_spin_splitting_coefficient_α_eV_Å": 0}, "ground_state": {"method": "r²SCAN+rVV10", "program": "dft", "energy_above_hull_meV_per_atom": 16, "magnetic_order": "none"}, "notes_on_the_results": {"notes": ["In so narrow a gap the coupling may have inverted the bands, which this calculation doesn't check.", "Without the coupling, neither edge is a threefold level that lies clear of the other bands, so no split-off energy is given."]}, "run_times": {"this_property": ["r²SCAN single point, 2 runs (8 atoms): 4 s (50 k-points) and 5 s (196 k-points) on 4 vCPUs (AMD EPYC).", "r²SCAN single point with band energies, 2 runs (8 atoms, 128 k-points): 11 s (bands at 90 k-points) and 18 s (bands at 51 k-points) on 4 vCPUs (AMD EPYC).", "r²SCAN+SOC single point with band energies (8 atoms, 108 k-points, with a search for the band edges over many further k-points): 9 s on 16 vCPUs (AMD EPYC).", "Together these used 4.9 vCPU-minutes."]}}